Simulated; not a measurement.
{"molecule": "SbI", "what": "The cross section and rate for the ionisation of antimony monoiodide by electrons, with its polarisability, in the gas", "formula": "ISb", "about": "Each species is calculated as one molecule in vacuum, in its lowest form found. Molecules are chosen to fill series, and some have never been made.", "series": ["The ions of MI, in the gas", "The ions of SbX, in the gas", "The ions of SbIₙ, in the gas"], "method": {"structure": "The lowest form found of the neutral, a triplet, from starts that the learned potential OrbMol-v2 proposed. It was relaxed in ωB97X-D3(BJ), in PySCF.", "cross_section": "The binary-encounter-Bethe (BEB) model of Kim and Rudd (Phys. Rev. A 50, 3954), a formula with no fitted constant, on the binding and kinetic energies of Hartree–Fock orbitals from PySCF 2.15.1. Those are in def2-TZVP. The level with the largest share (89%) of the orbital that ωB97X-D3(BJ)'s ion lacks is moved to ωB97M-V's vertical ionisation energy, as is any that lies above that, and the others keep Hartree–Fock's energies, which are often too deep. The rates depend strongly on those levels, so they're rougher than the peak. It's the total over all the ions that a collision gives, but leaves out excitation followed by autoionisation. Orbitals of like energies are listed together. Atoms beyond Ne have that basis uncontracted, and SBKJC core potentials, after Huo and Kim (Chem. Phys. Lett. 319, 576). Ionisation from those cores is left out.", "on_G₀W₀'s_levels": "The same sum, on ωB97X-D3(BJ)'s orbitals in that basis, with their binding energies from PySCF's G₀W₀ (density-fitted, by analytic continuation), and with no level moved. Each estimates a band of the photoelectron spectrum, without spin–orbit coupling, though beyond about 20 eV a real band often breaks up into satellites. Levels that DFT puts deeper than 40 eV only keep DFT's energies, and are marked so. A level's make-up is Löwdin's, in the free atoms' orbitals. Each spin has levels of its own, which only roughly stand for the ion's multiplets.", "dipole_and_polarisability": "ωB97M-V without its VV10 term, in PySCF, with all electrons in x2c-TZVPPall and diffuse functions. The polarisability is the electronic part alone, from the dipole in small static fields."}, "checks_against_measurements": ["On 13 measured peak cross sections of main-group molecules (etchants, CO2 and halides of Si, Ga, Ge and Sn), BEB on Hartree–Fock's levels is off by a mean of 1.54 Å² (20.6%), and it misses the limits that were set beforehand (20% in values, 50% in their differences, and 85% of those with the right sign). Its mean signed error is -9.8%, and its largest is 3.71 Å². Its differences between related molecules are 38% off, and 10 of the 11 that are clearly not zero have the right sign. On those 13, BEB on G₀W₀'s levels is off by 22.7%, and misses the limits too. On 7 more (alcohols, oxides of nitrogen and C2H2), which are too few to judge, the two are off by 12.5% and 20.6%, or 16.1% and 19.5% with a rough value for SiMe4.", "The rates, and the cross sections away from the peak, aren't checked.", "On 240 measured photoelectron bands up to 20 eV, of 50 small closed-shell molecules with no metal (matched in order), G₀W₀ is off by a mean of 0.24 eV (1.6%) and at most 1.0 eV, which passes the limit of 3% that was set beforehand. On 58 measured first bands of closed shells, many with heavy atoms, G₀W₀ is off by a mean of 0.15 eV (1.3%) and at most 0.5 eV, which passes the limit of 3% that was set beforehand. Radicals' aren't checked.", "On 16 measured polarisabilities (of hydrides, halides, three metallocenes and OsO4), ωB97M-V is off by a mean of 0.31 Å³ (3.6%), which passes the limit of 6% that was set beforehand, as do its trends. It had no case like this one, so this counts as unchecked."], "vertical_ionisation_energy_eV": {"ωB97M-V": 8.05, "PBE0-D3(BJ)": 8.02, "r²SCAN-D4": 8.04, "B2GP-PLYP-D3(BJ)": 7.91, "CCSD(T)": 7.93}, "Hartree–Fock_orbitals_[binding_eV,kinetic_eV,electrons]": [[8.7, 12.1, 2, "moved to the ionisation energy"], [10.3, 12.2, 2], [10.7, 12.1, 1], [11.2, 11.0, 2], [11.3, 12.5, 1], [16.1, 8.9, 1], [19.5, 8.9, 1], [24.6, 9.3, 2]], "BEB_cross_section_Å²": {"10 eV": 0.735, "12 eV": 2.03, "15 eV": 4.28, "20 eV": 6.93, "30 eV": 9.63, "50 eV": 10.7, "70 eV": 10.3, "100 eV": 9.17, "200 eV": 6.45, "500 eV": 3.46, "1000 eV": 2.02}, "its_peak": {"eV": 48, "Å²": 10.7}, "BEB_rate_coefficient_for_Maxwellian_electrons_m³_per_s": {"kT = 2 eV": {"value": 1e-15, "with_the_methods'_highest_and_lowest_ionisation_energies": [1e-15, 1.1e-15]}, "kT = 3 eV": {"value": 5.9e-15, "with_the_methods'_highest_and_lowest_ionisation_energies": [5.9e-15, 6.2e-15]}, "kT = 5 eV": {"value": 2.8e-14, "with_the_methods'_highest_and_lowest_ionisation_energies": [2.8e-14, 2.9e-14]}, "kT = 10 eV": {"value": 1.1e-13, "with_the_methods'_highest_and_lowest_ionisation_energies": [1.1e-13, 1.1e-13]}}, "on_G₀W₀'s_levels": {"G₀W₀_levels_[binding_eV,kinetic_eV,electrons,make-up]": [[8.3, 11.9, 2, "74% Sb 5p, 25% I 5p"], [10.1, 12.2, 2, "92% I 5p"], [10.7, 11.8, 3, "67% I 5p, 26% Sb 5p"], [11.2, 12.6, 1, "57% I 5p, 30% Sb 5p"], [15.6, 8.9, 1, "73% Sb 5s"], [17.2, 9.0, 1, "76% Sb 5s"], [21.4, 9.5, 2, "82% I 5s"]], "BEB_cross_section_Å²": {"10 eV": 0.583, "12 eV": 2.05, "15 eV": 4.34, "20 eV": 7.12, "30 eV": 10.0, "50 eV": 11.1, "70 eV": 10.6, "100 eV": 9.49, "200 eV": 6.66, "500 eV": 3.56, "1000 eV": 2.08}, "its_peak": {"eV": 48, "Å²": 11.1}, "BEB_rate_coefficient_for_Maxwellian_electrons_m³_per_s": {"kT = 2 eV": 9.6e-16, "kT = 3 eV": 5.8e-15, "kT = 5 eV": 2.9e-14, "kT = 10 eV": 1.1e-13}, "agreement": "Its first level, at 8.32 eV, is within 1% of ωB97M-V's vertical ionisation energy without its spin–orbit shift. Its peak is 4% above that on Hartree–Fock's levels, and its rate at kT = 3 eV is 1% below theirs."}, "in_ωB97M-V": {"dipole_moment_D": 1.45, "mean_polarisability_Å³": 11.8}, "atoms_in_ωB97X-D3(BJ)_Å": "Sb 0.000 0.000 0.000; I 1.900 -0.515 -1.755", "run_times": ["ωB97X-D3(BJ) relaxations of a neutral species, with its vibrations, and its single points in four functionals and with spin–orbit coupling, and its ions at that structure, its Hartree–Fock orbitals and its dipole in small fields, in PySCF (2 atoms): 196 s on 4 vCPUs (AMD EPYC).", "ωB97X-D3(BJ) single points of a neutral and its cation, with the neutral's Hartree–Fock orbitals and G0W0 levels, in PySCF (2 atoms): 24 s on 4 vCPUs (AMD EPYC)."]}